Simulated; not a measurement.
{"formula": "TiCoPdGa", "space_group": "F-43m", "property": "orbital make-up of the electronic states", "method": {"name": "r²SCAN, with Löwdin's projections of the states", "program": "our DFT code", "known_error": "In our tests on 61 crystals, our DFT code and VASP agreed within 0.05 eV on a centre and 1 point on a share nine times in ten, but another choice of orbitals often changes a share by 10 to 60% of itself, and typically moves a centre by 0.1 eV, or by 0.3 for an early metal's d and 0.7 for a metal's p."}, "notes": ["Our DFT code projects the states on free atoms' orbitals, made orthogonal by Löwdin's method, and our own script averages over energy, so counts and shares are approximate.", "A shell's centre is the mean energy of the middle 80% of its filled states, over all its element's atoms, and its marks are the means around their 10% and 90% points. Its count includes its share of the bonds, so a formally empty shell has one too.", "Energies are from the Fermi level, and states are counted down to −12 eV, or −17 for Ti 3d, Ga 4s and Ga 4p. A shell may have gaps between its marks, so its centre is a mean and needn't be a level. Weight in a distant band can pull a mark far out, and the centre too.", "Densities of states are of both spins, and are converged to about 5%, except beside narrow peaks and in dips. Those at the Fermi level are averaged over about 0.1 eV, so beside a steep edge they take in its tail.", "The rest of the states lies in shells that aren't named, such as most elements' outer s, or in no orbital, as between the atoms. Most metals' empty p shells aren't projected on, so their neighbours' counts and shares take in part of that weight.", "The remaining notes are on the crystal's structure and ground state.", "r²SCAN puts the magnetic metals Cr, Fe and Co too low in energy beside many of their compounds, so one that has been made can seem unstable, most of all where that element is among its competing phases."], "caution": "The crystal's structure or ground state is in some doubt; see the notes after the results.", "structure": {"cell": {"a": 6.053}, "sites": [["Ti", "4a", 0, 0, 0], ["Co", "4c", 0.25, 0.25, 0.25], ["Pd", "4d", 0.75, 0.75, 0.75], ["Ga", "4b", 0.5, 0.5, 0.5]], "relaxed_in": "r²SCAN", "starting_structure": "a calculated one from the Alexandria database"}, "values": {"filled_shells": {"Ti 3d": {"electrons_per_atom": 2.9, "centre_eV": -2.42, "lower_mark_eV": -5.5, "upper_mark_eV": -0.4}, "Co 3d": {"electrons_per_atom": 7.8, "centre_eV": -2.59, "lower_mark_eV": -4.4, "upper_mark_eV": -1.4}, "Pd 4d": {"electrons_per_atom": 9.2, "centre_eV": -4.36, "lower_mark_eV": -5.6, "upper_mark_eV": -2.5}, "Ga 4s": {"electrons_per_atom": 1.2, "centre_eV": -7.59, "lower_mark_eV": -9.2, "upper_mark_eV": -2.7}, "Ga 4p": {"electrons_per_atom": 2.7, "centre_eV": -3.61, "lower_mark_eV": -6.1, "upper_mark_eV": -1.0}}, "states_at_the_fermi_level_per_eV_per_atom": 0.38, "mean_states_per_eV_per_atom_in_ranges_from_the_fermi_level": {"−1.5 to 0 eV": 0.53, "−0.3 to 0 eV": 0.44, "0 to 0.3 eV": 0.34, "0 to 1.5 eV": 0.88}, "shares_at_the_fermi_level_percent": {"Ti 3d": 47, "Co 3d": 15, "Pd 4d": 15, "Ga 4p": 13, "Ga 4s": 1, "the rest": 9}, "states_at_the_fermi_level_per_eV_per_atom_of_its_element": {"Ti 3d": 0.72, "Co 3d": 0.23, "Pd 4d": 0.22, "Ga 4s": 0.015, "Ga 4p": 0.2}}, "ground_state": {"method": "r²SCAN", "program": "our DFT code", "energy_above_hull_meV_per_atom": 37, "magnetic_order": "antiferromagnetic"}, "notes_on_the_results": {"notes": ["Within 1.5 eV of the Fermi level the density of states, per eV and atom and averaged over about 0.1 eV, is highest (1.97) at the upper end of that range. Within 1.5 eV of the Fermi level it is lowest (0.32) at −0.70 eV.", "The remaining notes are on the crystal's structure and ground state.", "The crystal's relaxation moved far from the starting structure.", "The crystal's relaxation began in space group I-4m2 with 4 atoms in the primitive cell, and ended within 0.03 Å of the higher symmetry of space group F-43m.", "Only some starts reach its moments, and DFT often gives such a metal moments that the real one lacks, so this one's may not be real.", "In its magnetic order, a distortion strains the crystal by up to 0.3%, which is averaged out in the structure that is given."]}, "run_times": {"this_property": ["Our DFT code, r²SCAN single point with density of states (8 atoms, 384 k-points, 2,475-point k-mesh for the density of states, spin-polarised): 52 s on 16 vCPUs (AMD EPYC)."]}}